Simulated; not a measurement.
{"formula": "AgInS2", "space_group": "Pna2_1", "property": "electronic permittivity and Born charges", "method": {"name": "HSE06 perturbation theory, with the ions held, on the structure from r²SCAN", "program": "dft", "known_error": "In our tests of HSE06 on 19 crystals without moments, the electronic permittivity was typically 2% from the measured one, and at worst 35% too low."}, "notes": ["The structure's stability wasn't tested in HSE06.", "The remaining notes are on the crystal's structure and ground state.", "r²SCAN puts Cu's and Ag's filled d levels too high, so such a compound's gap is typically 0.6 to 1.1 eV too narrow, and can close."], "caution": "Some of these results are doubtful; see the notes after them.", "structure": {"cell": {"a": 7.049, "b": 8.299, "c": 6.743}, "sites": [["Ag", "4a", 0.0883, 0.1239, 0], ["In", "4a", 0.077, 0.6258, -0.0043], ["S", "4a", 0.0718, 0.6217, 0.3641], ["S", "4a", 0.0892, 0.1286, 0.3787]], "relaxed_in": "r²SCAN", "starting_structure": "a measured one from the Crystallography Open Database"}, "values": {"electronic_permittivity": null, "refractive_index": null, "principal_refractive_indices": null, "birefringence": null, "reflectance_below_the_gap": null, "electronic_polarisability_Å3_per_formula_unit": null, "electronic_permittivity_tensor": null, "born_charges_e": null}, "ground_state": {"method": "r²SCAN", "program": "dft", "energy_above_hull_meV_per_atom": 0, "magnetic_order": "none"}, "notes_on_the_results": {"notes": ["The numbers that follow are only as calculated, and are too unsure to count as results. The response to a field didn't converge with the k-points of our usual mesh, and no finer one was run.", "Electronic permittivity ε∞, with the ions held: 5.62 along a, 5.58 along b and 5.75 along c, with a mean of 5.65. Well below the gap and above the vibrations, the mean gives a refractive index of 2.377, and the birefringence is 0.036.", "Born charges in e, as means over directions: Ag +1.11, In +2.87, S1 −2.00 (principal values −2.81, −1.79 and −1.39), S2 −1.99 (principal values −2.70, −1.82 and −1.44).", "Where the gap without exact exchange is narrow or closed, as it is here, HSE06's electronic permittivity can be far off."]}, "run_times": {"this_property": ["HSE06 single point (16 atoms, 24 k-points): 2.2 min on 16 vCPUs (Intel Xeon).", "HSE06 DFPT permittivity and Born charges with their ground state (16 atoms, 24 k-points): 44 min on 16 vCPUs (Intel Xeon).", "Together these used 12 vCPU-hours."]}}